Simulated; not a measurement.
{"formula": "SrHfS3", "space_group": "Pnma", "property": "point defect", "of": {"defect": "S vacancy", "site": ["S", "4c", 0.4823, 0.25, 0.5941]}, "method": {"name": "r²SCAN supercell at one k-point, searched from several starting structures in PBEsol, corrected for its size, and set against HSE06's band edges", "program": "VASP 6.6.1, with our DFT code for the band edges and the permittivity, and pydefect 0.10.1 for the correction", "known_error": "Seven anion vacancies' levels were 0.6 eV from measured ones on average; formation energies were 0.5 eV off for Schottky and Frenkel pairs, nearly all in halides, and a like calculation of neutral oxygen vacancies was 0.8 eV off."}, "notes": ["The remaining notes are on the crystal's structure and ground state.", "The gap in r²SCAN is typically 20 to 30% too narrow, by our tests.", "With spin–orbit coupling a gap in r²SCAN is usually too narrow, so it needn't be nearer the real one than the gap without."], "caution": "Some of these results are doubtful; see the notes after them.", "values": {"host_band_gap_eV": 2.32, "stable_charges": [2, 1, 0], "further_charges_may_be_stable": true, "transition_levels": [{"charges": "+2/+1", "above_valence_band_eV": 2.31, "below_conduction_band_eV": 0.02, "kind": "shallow donor"}, {"charges": "+1/0", "above_valence_band_eV": 2.32, "below_conduction_band_eV": 0.0, "kind": "shallow donor"}], "formation_energy_with_fermi_level_at_valence_band_top_eV": {"+2": -2.37, "+1": -0.07, "0": 2.25}, "formation_energy_with_fermi_level_in_mid_gap_eV": -0.05, "growth_for_these_energies": {"favours_the_defect": "most", "chemical_potentials_from_elements_at_0_K_eV": {"S": -2.04}, "in_equilibrium_with": ["solid SrS from the Materials Project", "solid SrHf₃S₆ from our own calculations"]}, "opposite_growth": {"chemical_potentials_from_elements_at_0_K_eV": {"S": 0.0}, "in_equilibrium_with": ["elemental S"], "adds_to_formation_energy_eV": 2.04}}, "structure": {"cell": {"a": 7.088, "b": 9.746, "c": 6.741}, "sites": [["Sr", "4c", 0.0768, 0.25, 0.4768], ["Hf", "4a", 0, 0, 0], ["S", "4c", 0.4823, 0.25, 0.5941], ["S", "8d", 0.1981, 0.548, 0.694]], "relaxed_in": "r²SCAN", "starting_structure": "a calculated one from the Materials Project"}, "ground_state": {"method": "r²SCAN", "program": "our DFT code", "energy_above_hull_meV_per_atom": 7, "magnetic_order": "none"}, "notes_on_the_results": {"notes": ["Charges from +2 to 0 were calculated, in a supercell of 60 atoms whose images lie 9.8 Å apart. There, at one mean-value k-point, away from Γ, VASP relaxed six defect structures with PBEsol, and then, with r²SCAN, the best at each charge that the defect held. A relaxation stops, often at its first step in the second functional, once it is predicted to gain under 4 meV more in the first or 8 meV in the second, and that gain is counted. One that runs out of steps may have up to 50 meV left. The size correction (after Kumagai and Oba) uses a static permittivity of 36 to 40 by axis. Of two sites it is on the one that is lowest at a charge of +2, by 0.27 eV in PBEsol. Its other charges were started only there, and on another site its levels may differ.", "Aligned by the mean electrostatic potential, HSE06's valence-band top lies 0.35 eV below r²SCAN's, and its conduction-band bottom 0.14 eV above r²SCAN's, whose gap is 1.83 eV with the supercell's settings. These values leave out spin–orbit coupling, which narrows the ground state's gap by 0.11 eV. Unless it is said below, a deep level stays put while those edges move, so its depth changes by that edge's shift.", "The level (+2/+1) is shallow: no deeper state of its electron was found by a search that began in PBEsol, and a hydrogen-like model with a calculated band mass of 0.45 free-electron masses binds it by roughly 0.017 eV. The level (+1/0) is shallow: no deeper state of its electron was found by a search that began in PBEsol, and a hydrogen-like model with a calculated band mass of 0.45 free-electron masses binds it by under 0.01 eV.", "At a charge of +2, its 2 nearest Hf (at first 2.52 Å away) move about 0.3 Å outwards, and its 2 nearest Sr (at first 2.97 Å away) move about 0.1 Å outwards.", "No run was made at a negative charge, since the search stops where PBEsol shows no level of the defect's own for more electrons, so such a state isn't ruled out.", "With the Fermi level less than 1.19 eV above the valence-band top its energy is below zero, so it would form until it had pushed the Fermi level back.", "The remaining notes are on the crystal's structure and ground state.", "The crystal lies 7 meV per atom above another structure of this formula, one from OQMD in space group Pnma too but with its atoms arranged differently."]}, "run_times": {"this_property": ["Our DFT code, r²SCAN single point (20 atoms, 24 k-points): 33 s on 4 vCPUs (AMD EPYC).", "Our DFT code, HSE06 single point with band energies (20 atoms, 24 k-points, bands at 5 k-points): 4.3 min on 16 vCPUs (AMD EPYC).", "Our DFT code, r²SCAN single point with band energies (20 atoms, 54 k-points, bands at 4 k-points): 37 s on 4 vCPUs (AMD EPYC).", "Our DFT code, r²SCAN DFPT Γ-point phonons, permittivity and Born charges with their ground state (20 atoms, 36 k-points, further k-points of its own for the field's response): 3.1 min on 16 vCPUs (AMD EPYC).", "pydefect, finite-size charge corrections, 5 runs: 2 s each on 4 vCPUs (Intel Xeon), summing to 10 s.", "Its runs, timed or not, include those on the perfect crystal, and any on an element, but not those behind its hull of competing phases."]}}